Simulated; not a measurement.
{"formula": "YAlGe", "space_group": "Cmcm", "property": "surface energy and work function", "of": {"face": "(0 0 1)", "terminations": ["Al, with YGe at 1.44 Å beneath it as cut", "YGe, with Al at 1.44 Å beneath it as cut"]}, "method": {"name": "r²SCAN on a slab", "program": "dft", "known_error": "In our r²SCAN tests, work functions were 0.2 eV too low on average and up to 0.7 (37 faces of 16 crystals), and five elements' mean surface energies within 21% of measurement; compounds' are untested."}, "notes": ["The surface stress is rough: in our test on one face of a metal, it went from 0.8 to 1.9 N/m with the mesh and the thickness.", "The cut breaks 9.5 Al–Ge (2.71 Å), 9.5 Y–Al (3.18 Å), 9.5 Y–Ge (3.01 Å) and 4.7 Al–Al (2.88 Å) bonds per nm², for the two new faces together.", "The slab's two sides differ, so its energy and stress are their means, and any pair of numbers is in the order of the terminations.", "The slab is bare and stoichiometric. A learned potential (PET-OMat) chose its cut and starting positions, from which r²SCAN relaxed it, with its middle held. A reconstruction may have been missed, and no other thickness was tried."], "caution": "The crystal's structure or ground state is in some doubt; see the notes after the results.", "values": {"mean_surface_energy_J_per_m2": 1.16, "work_function_eV": [4.26, 3.61], "mean_tensile_surface_stress_averaged_over_directions_N_per_m": 1.2, "outer_atoms_move_out_from_slab_middle_A": [{"Al": -0.21}, {"Y": -0.07, "Ge": 0.06}]}, "structure": {"cell": {"a": 4.032, "b": 10.476, "c": 5.758}, "sites": [["Y", "4c", 0, 0.3101, 0.25], ["Al", "4a", 0, 0, 0], ["Ge", "4c", 0, 0.6049, 0.25]], "relaxed_in": "r²SCAN", "starting_structure": "a measured one from the Crystallography Open Database", "slab": {"atoms": 18, "thickness_A": 17.3, "surface_cell": {"a": 4.03, "b": 5.61, "gamma": 68.9}}}, "ground_state": {"method": "r²SCAN", "program": "dft", "energy_above_hull_meV_per_atom": 0, "magnetic_order": "none"}, "notes_on_the_results": {"notes": ["Another cut of this face gives 1.15 J/m².", "The remaining notes are on the crystal's structure and ground state.", "Learned potentials relaxed some other structures of this formula and put them higher, and DFT didn't calculate them, so one may still be lower."]}, "run_times": {"this_property": ["The learned potential PET-OMat, first guess at the structure, which DFT may not use (6 atoms): 10 s on 4 vCPUs (AMD EPYC).", "The learned potential PET-OMat, screening and relaxations of candidate slabs, 3 runs (at most 112 atoms): from 27 s (1 face) to 2.1 min (12 faces) on 16 vCPUs (AMD EPYC), summing to 3.0 min.", "r²SCAN relaxation in a fixed cell, 5 runs (cell with vacuum): from 16 s (18 atoms, 63 k-points, 4 steps) to 57 s (36 atoms, 36 k-points, 5 steps) on 16 vCPUs (AMD EPYC), summing to 3.0 min.", "r²SCAN single point, 10 runs: from 10 s (6 atoms, 2,352 k-points) to 53 s (36 atoms, 84 k-points, cell with vacuum) on 16 vCPUs (AMD EPYC), summing to 4.2 min.", "Together these used 2.7 vCPU-hours.", "These runs were for 5 cuts of its faces together."]}}